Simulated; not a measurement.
{"formula": "KTl2NdBr6", "space_group": "R3", "property": "effective masses", "method": {"name": "r²SCAN+rVV10 without spin–orbit coupling or phonons, as the bare bands' conductivity masses, averaged over each edge's carriers at 300 K", "program": "Our DFT code and BoltzTraP2 26.3.1"}, "notes": ["A carrier's mass is the harmonic mean over directions.", "The distance to the next band is the least at one k-point, among the states within 0.1 eV of the edge.", "A density-of-states mass gives the effective density of states at 300 K, and can lie under the conductivity mass where a band isn't parabolic.", "Spin–orbit coupling on its heavy atoms can change the masses markedly.", "Real 4f levels, which are left out, can lie within the gap, and then take the place of a band edge.", "Coordinates of k are in the reciprocal axes of the conventional cell.", "The remaining notes are on the crystal's structure and ground state.", "Nd is calculated as trivalent, with its 4f electrons held in the core, so their moment and levels are left out. Its PAW file is pslibrary's, regenerated with an added f projector that was set by agreement with VASP.", "The gap in r²SCAN+rVV10 is usually too narrow, but the 4f levels that are left out, above all Pr's and Tb's, can really lie inside a wide gap, and make the real one narrower still.", "With spin–orbit coupling a gap in r²SCAN+rVV10 is usually too narrow, so it needn't be nearer the real one than the gap without.", "The ground state's values with spin–orbit coupling are our DFT code's without it, plus the changes that VASP finds in r²SCAN, since our DFT code can't add it with our PAW files that hold 4f electrons in the core."], "caution": "Some of these results are doubtful; see the notes after them.", "structure": {"cell": {"a": 8.2, "c": 19.441}, "sites": [["K", "3a", 0, 0, 0], ["Tl", "3a", 0, 0, 0.2178], ["Tl", "3a", 0, 0, 0.7319], ["Nd", "3a", 0, 0, 0.5114], ["Br", "9b", 0.0145, 0.7331, 0.6061], ["Br", "9b", 0.0659, 0.3397, 0.1026]], "relaxed_in": "r²SCAN+rVV10", "starting_structure": "a calculated one from the Alexandria database"}, "values": {"electron_mass_mₑ": 2.2, "electron_masses_by_direction_mₑ": {"in the ab plane": 2.5, "along c": 1.7}, "electron_density_of_states_mass_mₑ": 4.2, "effective_density_of_conduction_states_at_300_K_per_cm3": 2.2e+20, "conduction_bottom_at": "zone-boundary point k = (0.5, 0, 0.5)", "distance_to_the_next_conduction_band_eV": 0.09, "hole_mass_mₑ": 4.1, "hole_masses_by_direction_mₑ": {"in the ab plane": 3.0, "along c": 18}, "hole_density_of_states_mass_mₑ": 3.7, "effective_density_of_valence_states_at_300_K_per_cm3": 1.8e+20, "valence_top_at": "Γ", "distance_to_the_next_valence_band_eV": 0.11}, "ground_state": {"method": "r²SCAN+rVV10", "program": "our DFT code", "energy_above_hull_meV_per_atom": 71, "magnetic_order_without_4f_moments": "none"}, "notes_on_the_results": {"notes": ["The remaining notes are on the crystal's structure and ground state.", "The ground state's band edges weren't searched for again with spin–orbit coupling, so its gap with that may be too wide."], "on_the_method": {"known_error": "We have no test on bands as narrow as its holes', whose masses depend strongly on the functional, and whose real carriers often hop as small polarons."}}, "run_times": {"this_property": ["Our DFT code, r²SCAN+rVV10 single point with band energies (10 atoms, 3×3×3 k-mesh, bands at 23 k-points): 24 s on 4 vCPUs (Intel Xeon).", "Our DFT code, r²SCAN+rVV10 single point with band energies, 4 runs (10 atoms, 3×3×3 k-mesh): from 20 s (bands at 189 k-points) to 39 s (bands at 320 k-points) on 16 vCPUs, summing to 1.7 min.", "BoltzTraP2, band interpolation and Boltzmann transport (10 atoms, 6 bands, 437 irreducible k-points): 4 s on 4 vCPUs (AMD EPYC).", "Together these used 29 vCPU-minutes."]}}